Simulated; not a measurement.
{"step": "CH3CH* → CH3* + CH*", "face": "θ-CuAl₂(101)", "about": "Part of a network of reactions for the thermal atomic layer deposition of CuAl2 on itself. The slab was cut from the crystal at rev-vdW-DF2's lattice (a = 6.044, c = 4.870 Å), and is 6.3 Å thick, with its lowest 42% of atoms held and Al and Cu outermost. In rev-vdW-DF2 its surface energy is 20% above that of the lowest face that was tried, (001), at chemical potentials midway between those of the film's equilibria with its two neighbouring solids. In rev-vdW-DF2's tests of this slab with Cl, CO and an adatom, a finer k-mesh than the energies' moved an energy of adsorption by up to 0.03 eV (2.5%), a wider cell (where the site was the same) by 0.01 eV (1.1%), and more held layers by 0.11 eV (10.4%), where the percentages are of those energies' mean size. By rev-vdW-DF2's static energies this ending would take up more Al even at the film's Al-poor limit, so a lone fragment here binds to a face that would probably be partly covered. The film is taken to be this form of the crystal, though it may grow in another, or be amorphous.", "method": "Plane-wave PAW DFT in our DFT code. rev-vdW-DF2 made the structures and vibrations, from starts that learned potentials proposed, and r²SCAN+rVV10, optB88-vdW and RPBE are single points on those structures. optB88-vdW is close kin to rev-vdW-DF2, so their agreement shows little, and RPBE has no dispersion, so it binds large fragments too weakly. A star marks what is adsorbed. Each fragment is alone in its cell on a clean face, where a film that grows is crowded and rough. Energies are electronic, with no zero-point energy unless they say so. The slab is Al48Cu24, with its lowest 30 atoms held, in a cell of 1.41 nm² by 22.5 Å, with a dipole correction. Its k-mesh is 2×2 shifted for structures and 3×3 shifted for energies, which are extrapolated from a Gaussian smearing of 0.2 eV. Each energy had a search for lower electronic states. rev-vdW-DF2's also tested for a magnet, and the other methods have spin only where it found one. Wavenumbers are with the slab held still, so by the reduced mass the stretch of a bond to one of its atoms is too low, by up to about half where that atom is much the lighter. Reactants and products are each at their lowest found, and apart, from runs that aren't among those timed here. Atoms count as bonded within 1.22 times the sum of their covalent radii plus 0.1 Å, and hollows of different stacking aren't told apart.", "search": "The learned potential PET-MAD began 18 scans and 40 guesses with the bonds half made, and refined the lowest, which it also tried at 24 other places. Another learned potential climbed from 32 copies of the lowest tops. DFT tried 3 of the lowest paths, and a lower one may exist. Moves between sites and conformers are taken to be faster than the step. One calculator jumped between all these structures, which is the likely cause of any warning on its trajectory's energy.", "known_errors": ["Against 15 barriers of small molecules on Ru, Rh, Ir and NiAl, derived from measurements (three are those of functionals that match molecular beams, one of them RPBE), the mean absolute error was 0.41 eV (46% of the mean size) in rev-vdW-DF2, 0.50 (55%) in r²SCAN+rVV10, 0.35 (39%) in optB88-vdW and 0.16 (18%) in RPBE. On average rev-vdW-DF2 put the 7 from the gas 0.56 eV (77%) too low, the 5 splittings on the surface 0.29 eV (31%) too low and the 3 recombinations 0.28 eV (22%) too high. In rev-vdW-DF2, 29 differences between them of over 0.2 eV (0.87 on average) were 58% off, and 86% had the right sign. So rev-vdW-DF2 missed our pass mark (0.2 eV and 25%, with differences under 50% off and 85% right in sign). RPBE met it. Trends between faces are barely tested. No measured case had a halogen, a precursor or a large ligand, or was on Mo or a silicide.", "A random 162 steps were searched again on PET-MAD alone, about three times as hard and from another seed. In rev-vdW-DF2 its top was over 0.1 eV lower (about 14% of a typical barrier) in 24, and that much higher in 11. Only 10 of the lower ones were converged saddles that lead to the products, and those were at most 0.5 eV lower.", "As a test of the program alone, VASP made r²SCAN+rVV10 single points on the same structures for 1099 steps of smaller fragments without spin. Its barriers differed from our DFT code's by a mean 0.004 eV (0.6% of their mean size), and by at most 0.03."], "outcome": "The top is a saddle that was converged on DFT's forces, with a negative curvature along its mode. DFT relaxations from its two sides gave the structures before and after it. Those could stop at 0.05 eV/Å, so either may be a shelf and no true minimum.", "top_above_the_reactants_eV": {"rev-vdW-DF2": 1.61, "r²SCAN+rVV10": 1.74, "optB88-vdW": 1.57, "RPBE": 1.67, "range": "0.17 eV, 10% of their mean size (0.17 eV without RPBE)"}, "reaction_energy_eV": {"rev-vdW-DF2": 0.16, "r²SCAN+rVV10": 0.06, "optB88-vdW": 0.09, "RPBE": 0.27, "range": "0.21 eV, 145% of their mean size (0.10 eV without RPBE)", "signs": "agree"}, "rates": {"about": "By transition-state theory, at kT/h over the highest in free energy of the top and the two sides, with no tunnelling, diffusion or count of equivalent paths. Where two fragments meet, a constant is per site, and is to be multiplied by both coverages. The adsorbate's atoms vibrate harmonically on a rigid slab, with imaginary modes and those under 50 cm⁻¹ raised to that, which understates the entropy of what is loosely bound.", "°C": [200, 300, 400], "forward": {"rev-vdW-DF2_zero_point_change_to_the_top_eV": -0.07, "rev-vdW-DF2_prefactor_over_the_top_at_300_°C_per_s": "3.5e+12", "log10_rate_constant_per_s": {"rev-vdW-DF2": [-3.9, -1.0, 1.1], "r²SCAN+rVV10": [-5.3, -2.1, 0.1], "optB88-vdW": [-3.5, -0.7, 1.3], "RPBE": [-4.5, -1.5, 0.6], "range": [1.8, 1.4, 1.2], "range_without_RPBE": [1.8, 1.4, 1.2]}}, "backward": {"rev-vdW-DF2_zero_point_change_to_the_top_eV": 0.02, "rev-vdW-DF2_prefactor_over_the_top_at_300_°C_per_s": "1.6e+12", "log10_rate_constant_per_s": {"rev-vdW-DF2": [-3.5, -0.7, 1.2], "r²SCAN+rVV10": [-5.9, -2.8, -0.5], "optB88-vdW": [-3.8, -1.0, 0.9], "RPBE": [-2.9, -0.3, 1.6], "range": [3.0, 2.5, 2.1], "range_without_RPBE": [2.4, 2.1, 1.7]}}}, "in_rev-vdW-DF2": {"apart": {"CH3CH*": "C to 2 Al and 1 Cu", "CH3*": "C to 1 Al", "CH*": "C to 3 Al and 1 Cu"}, "along_the_path": {"before": {"eV_against_the_top_on_the_structures_mesh": -1.59, "parting_C1–C3_Å": 1.53, "bonded": "C to 2 Al and 1 Cu"}, "top": {"eV_against_the_top_on_the_structures_mesh": 0.0, "parting_C1–C3_Å": 2.26, "bonded": "C to 2 Al and 1 Cu; C to 1 Cu"}, "after": {"eV_against_the_top_on_the_structures_mesh": -0.5, "parting_C1–C3_Å": 3.25, "bonded": "C to 2 Al and 1 Cu; C to 1 Al and 1 Cu"}}, "at_the_top": {"bonds_to_the_slab_Å": {"C1–Al(s)": [1.97, 2.04], "C1–Cu(s)": [2.0], "C3–Cu(s)": [2.08]}, "own_bonds_Å": {"C1–H2": 1.1, "C3–H4": 1.09, "C3–H5": 1.09, "C3–H6": 1.1}, "bader_charge_e": -1.47, "bader_charges_e": {"C1": -1.41, "H2": 0.04, "C3": -0.17, "H4": 0.03, "H5": 0.02, "H6": 0.01}, "work_function_eV": {"clean": 4.6, "with_it": 4.41}, "d_band_centre_of_the_bonded_atoms_when_clean_eV": -3.3, "largest_move_of_a_slab_atom_Å": 0.87, "wavenumbers_cm-1": "319i 109 171 251 361 453 499 666 747 762 912 1120 1367 1402 2914 3021 3040 3097", "structure_Å": "C1 0.00 0.00 0.95; H2 0.27 0.09 2.01; C3 -1.42 -1.54 1.81; H4 -0.74 -1.96 2.56; H5 -1.95 -0.66 2.19; H6 -2.16 -2.28 1.47; Al(s) 1.50 0.00 -0.43; Cu(s) -0.47 -1.68 -0.03; Al(s) -1.27 1.16 -0.02"}}, "notes_on_the_results": {"doubts": ["The top moves an atom of the slab by 0.87 Å, so it doesn't simply lie on the face as that was cut."]}, "run_times": ["a search for a fragment's poses with the learned potential PET-MAD (78 atoms): 161 s on 16 vCPUs (AMD EPYC).", "a search for a step's saddles with the learned potential PET-MAD (78 atoms): 2,491 s on 16 vCPUs (Intel Xeon).", "rev-vdW-DF2 search for a saddle and its ends in our DFT code, with the learned potential PET-MAD choosing the steps (78 atoms): 1,371 s on 16 vCPUs (Intel Xeon).", "rev-vdW-DF2 relaxation of a slab in our DFT code (72 atoms): 53 s on 16 vCPUs (Intel Xeon).", "rev-vdW-DF2 single point on a slab in our DFT code, with a search for lower electronic states, 3 runs (72 to 78 atoms): 18 to 559 s each on 16 vCPUs (AMD EPYC, Intel Xeon).", "r²SCAN+rVV10 single point on a slab in our DFT code, with a search for lower electronic states, 2 runs (72 to 78 atoms): 115 to 152 s each on 16 vCPUs (AMD EPYC, Intel Xeon).", "optB88-vdW single point on a slab in our DFT code, with a search for lower electronic states, 2 runs (72 to 78 atoms): 28 to 65 s each on 16 vCPUs (AMD EPYC, Intel Xeon).", "RPBE single point on a slab in our DFT code, with a search for lower electronic states, 2 runs (72 to 78 atoms): 21 to 123 s each on 16 vCPUs (AMD EPYC, Intel Xeon).", "searches for saddles and their ends with a learned potential, and not DFT (78 atoms): 39 s on one shared H100.", "rev-vdW-DF2 force constants of an adsorbate by finite differences in our DFT code (78 atoms): 810 s on 16 vCPUs (Intel Xeon)."]}